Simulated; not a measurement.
{"material": "amorphous SiO₂/largely crystalline HfO₂ with an oxide layer of 50% Nb and 50% P", "family": "dipole layers between amorphous silica and largely crystalline hafnia", "design": {"dopant": "P", "codopant": "Nb", "share": 50}, "added_cations_1e14_per_cm2": {"Nb": 3.63, "P": 3.63}, "method": "Learned potentials made this structure. NEP89 quenched the two films, and PET-MAD relaxed them, and then, with every mass set to 25 u, melted the middle of the stack at 5000 K, held it at 3200 K for 4.5 ps, cooled it to 1400 K in 9 ps and then to 100 K, and relaxed it. r²SCAN at 500 eV (PAW, Γ point, dipole correction) then relaxed it for up to 12 steps, towards 0.12 eV/Å. Atoms tagged 0 stayed where the potentials put them, and those tagged 2 moved as one body. The undoped stacks' and crystalline oxides' values were calculated beforehand in the DFT code, with the same PAW files. A threshold shift is the vacuum step of a blank, which is the same stack with a layer of HfO₂, less this stack's. In trials with P alone, no chain of bonds joined the silica to the hafnia in 3 of 16 cells. The shift of such a cell is that of two separate faces with the oxide between them, and not of a bonded gate stack.", "check_against_measurements": "This method missed its check: for six elements, differences between mean shifts were 0.32 V off, where 0.25 was allowed and predicting no change gives 0.44. That supports a large change's direction, and not its size. The other quantities are unchecked. No measured shift was compared for Nb. No measured shift was compared for P.", "limits": "There is no silicon channel, gate metal or fixed charge, and the layer was put at the interface by hand. The potentials have no explicit long-range electrostatics. PET-MAD's energies favour large dipoles more than r²SCAN's do, so it probably exaggerates differences between layers. The slab's free faces can set its gap. The melt's height is fixed by an assumed volume for each oxide, which the added thickness mostly repeats.", "note": "This is one small glass. Its step scatters from glass to glass by 0.6 to 1.2 V, depending on the layer, so only the mean of many is a prediction. A state's shares are as the DFT code divides it among the atoms, and another division would give other shares.", "zero_of_the_shifts": "The blank only adds HfO₂ to HfO₂, which should shift nothing, yet its vacuum step lies 0.26 ± 0.05 V from that of the stack with no layer, for an unknown cause. So the zero of these shifts is unsure by about that much, and those from the blank were mostly more negative than the measured ones.", "threshold_shift_of_all_cells_V": {"mean": -0.368, "standard_error": 0.099, "cells": 125, "mean_from_the_stack_with_no_layer": -0.098}, "r2SCAN": {"vacuum_step_hafnia_less_silica_eV": -2.382, "slab_gap_eV": 2.898, "highest_filled_state_shares": {"O": 0.95, "Si": 0.03, "Hf": 0.0, "Nb": 0.01, "P": 0.0}, "lowest_empty_state_shares": {"O": 0.32, "Si": 0.0, "Hf": 0.07, "Nb": 0.61, "P": 0.0}, "threshold_shift_V": 0.707, "largest_force_left_eV_per_angstrom": 0.455, "dopants": {"Nb": {"effective_coordination_number": 4.8, "oxygen_bond_angstrom": 1.926, "share_of_its_oxygens_on_Si": 0.21, "share_of_its_oxygens_on_Hf": 0.63}, "P": {"effective_coordination_number": 3.93, "oxygen_bond_angstrom": 1.532, "share_of_its_oxygens_on_Si": 0.07, "share_of_its_oxygens_on_Hf": 0.67}}, "Si_O_Si_bridges": 44, "oxygens_on_one_Si": 8, "O_O_bonds": 0}, "structure_from_the_learned_potentials": {"cell_angstrom": [10.5, 10.5, 30.0], "elements": "O O O Si O O O Si Si Si O O O O Si O O O O O O O O O O Si Si O O O Si Si O Si O O Si O O O Si Si Si O Si O O Si O O O O O O O O Si O Si O O Si Si O Si O Si Si O Si O O O Hf O O Hf O O Hf O O O Hf O O Hf Hf Hf O O Hf Hf O O O Hf Hf O O O O O O O Hf O Hf Hf Hf O O O O O O O Hf O O Hf O O Hf O Hf O O O Hf Hf O Hf O O O O O O O O Hf Hf O Nb O P O O O O O O P O Nb P O O O P O O O O Nb O O O Nb O O", "tags": "1001110110101101100000101001101011100010000010100111001000101100001101112212211111121222211122112122221221111212122211112211211111112121122221211111111111111111111111111111", "positions_angstrom": [[5.79, 9.29, 16.708], [8.244, 7.063, 5.082], [1.873, 1.411, 6.901], [3.322, 4.238, 13.017], [3.27, 5.767, 12.509], [2.427, 6.195, 10.035], [1.326, 9.439, 7.17], [6.657, 6.07, 10.685], [9.956, 2.768, 9.524], [7.905, 9.722, 8.377], [6.687, 2.019, 12.382], [9.821, 8.393, 6.36], [7.166, 7.494, 11.296], [2.035, 3.398, 12.535], [4.308, 3.884, 6.29], [1.455, 1.326, 11.065], [5.707, 3.17, 10.113], [9.495, 9.501, 8.707], [7.973, 9.884, 5.167], [5.726, 4.216, 5.567], [7.394, 2.097, 5.434], [3.8, 10.243, 7.395], [8.731, 1.954, 15.731], [7.485, 3.846, 7.484], [7.352, 5.908, 9.222], [7.238, 3.66, 5.871], [0.405, 1.994, 6.65], [0.764, 3.523, 10.076], [6.935, 4.771, 11.671], [1.698, 5.361, 7.637], [3.415, 0.081, 13.988], [2.68, 9.256, 8.018], [3.224, 3.617, 10.38], [2.57, 9.434, 11.219], [9.402, 1.61, 10.507], [7.784, 0.582, 7.496], [1.443, 4.853, 6.107], [3.001, 4.612, 5.596], [4.749, 3.608, 12.634], [8.394, 4.509, 5.092], [8.338, 4.94, 8.341], [3.43, 1.327, 7.291], [1.965, 6.646, 8.576], [0.536, 7.417, 8.633], [7.293, 9.114, 11.206], [4.382, 4.26, 7.894], [9.014, 4.06, 9.47], [0.031, 8.687, 7.763], [7.431, 8.528, 7.339], [2.613, 9.699, 9.598], [3.148, 10.408, 12.391], [6.206, 9.881, 12.118], [0.649, 3.451, 6.014], [0.347, 5.81, 5.303], [7.01, 9.636, 9.684], [4.195, 2.248, 6.203], [9.213, 5.822, 5.618], [9.158, 5.789, 7.245], [6.056, 3.374, 11.71], [9.852, 1.128, 5.77], [3.47, 8.108, 11.454], [1.899, 2.882, 11.006], [8.248, 0.815, 5.943], [3.086, 7.684, 7.958], [8.273, 8.459, 5.924], [10.147, 2.132, 8.046], [3.572, 6.546, 11.125], [4.339, 3.32, 9.255], [3.798, 1.894, 8.763], [6.336, 0.61, 13.188], [0.972, 9.283, 11.512], [5.031, 6.159, 10.524], [9.235, 1.193, 22.642], [5.312, 10.03, 23.343], [4.852, 7.231, 15.022], [4.038, 2.887, 24.541], [5.511, 6.35, 23.03], [3.593, 10.019, 19.992], [9.441, 8.148, 22.113], [3.433, 4.418, 20.366], [3.526, 2.476, 20.347], [3.487, 0.255, 17.368], [1.654, 4.64, 19.481], [2.931, 7.913, 24.287], [0.95, 8.24, 18.521], [1.143, 4.563, 22.847], [5.405, 2.817, 23.0], [7.865, 1.15, 24.178], [0.474, 6.559, 22.83], [6.316, 2.782, 20.866], [0.197, 0.13, 16.736], [7.279, 0.978, 20.513], [2.691, 4.566, 24.15], [3.492, 9.868, 24.735], [9.033, 4.082, 22.379], [7.264, 6.903, 21.926], [0.073, 2.761, 23.107], [2.382, 0.964, 20.765], [6.11, 8.298, 23.832], [6.96, 6.138, 24.528], [3.897, 4.47, 22.505], [6.426, 4.536, 22.623], [7.459, 2.534, 17.858], [8.825, 9.671, 24.141], [1.237, 8.508, 23.377], [3.147, 7.639, 16.004], [0.718, 10.09, 20.781], [6.376, 4.272, 17.597], [7.797, 4.17, 20.73], [8.086, 7.772, 23.702], [6.295, 6.347, 17.128], [9.234, 2.82, 24.66], [5.001, 3.773, 16.226], [1.56, 2.896, 24.712], [1.662, 6.321, 24.591], [1.215, 0.904, 23.172], [2.447, 1.131, 14.795], [7.778, 8.248, 20.467], [4.946, 0.662, 14.03], [8.719, 10.067, 19.65], [10.322, 10.0, 22.579], [3.965, 7.94, 22.629], [6.867, 9.662, 21.534], [1.956, 1.291, 16.68], [6.249, 0.207, 24.918], [5.132, 6.611, 19.004], [8.779, 2.435, 20.176], [1.314, 1.206, 18.885], [9.147, 7.345, 19.303], [0.072, 9.968, 18.796], [9.3, 0.144, 15.012], [10.005, 2.858, 17.606], [7.997, 4.464, 24.026], [6.139, 8.31, 19.306], [6.528, 1.089, 22.614], [9.602, 4.861, 19.823], [6.903, 5.31, 19.34], [6.759, 2.902, 24.508], [9.39, 6.196, 24.038], [3.915, 1.091, 22.664], [4.116, 6.178, 24.549], [0.17, 3.203, 19.511], [2.79, 1.286, 24.311], [1.02, 6.729, 20.922], [10.314, 0.294, 11.626], [3.887, 7.91, 17.935], [3.524, 4.204, 16.116], [1.354, 6.977, 15.448], [7.521, 0.176, 14.2], [4.574, 4.6, 18.717], [3.298, 5.613, 16.625], [7.56, 7.492, 14.313], [3.142, 9.22, 14.847], [8.936, 7.822, 14.948], [9.852, 8.732, 14.182], [6.356, 7.776, 15.904], [0.402, 5.811, 15.822], [5.976, 0.534, 19.08], [8.779, 9.648, 11.587], [0.905, 2.434, 21.209], [8.645, 2.914, 16.891], [0.582, 4.497, 15.222], [9.495, 6.422, 15.286], [8.17, 4.324, 16.497], [3.209, 4.198, 14.623], [0.285, 6.517, 19.214], [8.493, 8.637, 16.206], [4.559, 6.172, 20.805], [2.635, 3.187, 16.848], [4.693, 9.839, 18.489], [0.273, 5.824, 17.363], [10.232, 0.812, 13.4]]}, "structure_after_r2SCAN": {"cell_angstrom": [10.5, 10.5, 30.0], "elements": "O O O Si O O O Si Si Si O O O O Si O O O O O O O O O O Si Si O O O Si Si O Si O O Si O O O Si Si Si O Si O O Si O O O O O O O O Si O Si O O Si Si O Si O Si Si O Si O O O Hf O O Hf O O Hf O O O Hf O O Hf Hf Hf O O Hf Hf O O O Hf Hf O O O O O O O Hf O Hf Hf Hf O O O O O O O Hf O O Hf O O Hf O Hf O O O Hf Hf O Hf O O O O O O O O Hf Hf O Nb O P O O O O O O P O Nb P O O O P O O O O Nb O O O Nb O O", "tags": "1001110110101101100000101001101011100010000010100111001000101100001101112212211111121222211122112122221221111212122211112211211111112121122221211111111111111111111111111111", "positions_angstrom": [[6.339, 10.016, 16.564], [8.244, 7.063, 5.082], [1.873, 1.411, 6.901], [3.434, 4.406, 12.956], [3.48, 5.917, 12.429], [2.459, 6.26, 10.045], [1.326, 9.439, 7.17], [6.704, 6.176, 10.64], [9.995, 2.801, 9.508], [7.905, 9.722, 8.377], [6.83, 2.144, 12.338], [9.821, 8.393, 6.36], [7.246, 7.564, 11.303], [2.079, 3.65, 12.517], [4.308, 3.884, 6.29], [1.548, 1.455, 11.15], [5.746, 3.189, 10.079], [9.495, 9.501, 8.707], [7.973, 9.884, 5.167], [5.726, 4.216, 5.567], [7.394, 2.097, 5.434], [3.8, 10.243, 7.395], [8.955, 2.25, 15.755], [7.485, 3.846, 7.484], [7.413, 5.967, 9.202], [7.238, 3.66, 5.871], [0.405, 1.994, 6.65], [0.808, 3.572, 10.032], [6.923, 4.873, 11.63], [1.698, 5.361, 7.637], [3.558, 0.429, 13.903], [2.68, 9.256, 8.018], [3.275, 3.682, 10.362], [2.671, 9.566, 11.203], [9.494, 1.644, 10.518], [7.784, 0.582, 7.496], [1.443, 4.853, 6.107], [3.001, 4.612, 5.596], [4.787, 3.616, 12.584], [8.394, 4.509, 5.092], [8.338, 4.94, 8.341], [3.43, 1.327, 7.291], [1.965, 6.646, 8.576], [0.536, 7.417, 8.633], [7.401, 9.181, 11.228], [4.382, 4.26, 7.894], [9.019, 4.065, 9.472], [0.031, 8.687, 7.763], [7.431, 8.528, 7.339], [2.598, 9.772, 9.578], [3.33, 10.551, 12.342], [6.365, 9.97, 12.185], [0.649, 3.451, 6.014], [0.347, 5.81, 5.303], [7.051, 9.674, 9.715], [4.195, 2.248, 6.203], [9.213, 5.822, 5.618], [9.158, 5.789, 7.245], [6.107, 3.448, 11.661], [9.852, 1.128, 5.77], [3.579, 8.244, 11.386], [1.939, 3.02, 11.025], [8.248, 0.815, 5.943], [3.086, 7.684, 7.958], [8.273, 8.459, 5.924], [10.147, 2.132, 8.046], [3.668, 6.687, 11.035], [4.362, 3.317, 9.239], [3.798, 1.894, 8.763], [6.525, 0.757, 13.174], [1.103, 9.414, 11.598], [5.1, 6.315, 10.384], [9.885, 1.967, 22.361], [5.962, 10.804, 23.061], [4.943, 8.036, 14.983], [4.688, 3.661, 24.259], [6.161, 7.124, 22.749], [4.118, 10.709, 19.741], [10.112, 8.893, 21.857], [4.008, 5.191, 20.135], [4.052, 3.262, 20.093], [3.992, 0.905, 17.132], [2.223, 5.423, 19.179], [3.581, 8.687, 24.005], [1.807, 8.678, 17.906], [1.793, 5.337, 22.566], [6.055, 3.591, 22.719], [8.515, 1.924, 23.897], [1.124, 7.333, 22.549], [6.893, 3.58, 20.609], [0.614, 0.579, 16.602], [7.88, 1.776, 20.201], [3.341, 5.34, 23.868], [4.142, 10.642, 24.454], [9.673, 4.86, 22.106], [7.938, 7.655, 21.615], [0.723, 3.535, 22.826], [2.915, 1.689, 20.357], [6.761, 9.072, 23.55], [7.61, 6.912, 24.246], [4.548, 5.244, 22.223], [7.076, 5.31, 22.342], [7.849, 3.216, 17.82], [9.475, 10.445, 23.859], [1.887, 9.282, 23.096], [3.213, 8.218, 16.142], [1.317, 10.71, 20.499], [6.812, 4.964, 17.302], [8.351, 4.997, 20.493], [8.736, 8.546, 23.42], [6.72, 6.998, 16.785], [9.884, 3.594, 24.378], [5.341, 4.359, 16.089], [2.21, 3.67, 24.431], [2.312, 7.096, 24.31], [1.865, 1.678, 22.89], [2.736, 1.69, 14.549], [8.49, 9.054, 20.2], [5.136, 0.815, 14.011], [9.312, 10.915, 19.341], [10.973, 10.774, 22.297], [4.615, 8.714, 22.347], [7.608, 10.432, 21.282], [2.366, 1.811, 16.468], [6.899, 0.981, 24.636], [5.842, 7.361, 18.821], [9.353, 3.299, 19.942], [1.824, 1.798, 18.606], [10.137, 8.498, 19.061], [0.61, 10.373, 18.559], [9.522, 0.462, 15.024], [10.373, 3.426, 17.384], [8.647, 5.238, 23.744], [6.857, 9.037, 19.077], [7.178, 1.863, 22.332], [10.212, 5.728, 19.62], [7.55, 6.039, 18.985], [7.409, 3.677, 24.227], [10.04, 6.97, 23.756], [4.565, 1.865, 22.383], [4.766, 6.952, 24.268], [0.661, 3.961, 19.197], [3.441, 2.06, 24.029], [1.775, 7.505, 20.635], [10.406, 0.395, 11.674], [4.515, 8.552, 17.834], [3.842, 4.729, 16.016], [1.639, 7.372, 15.226], [7.695, 0.369, 14.231], [5.127, 5.379, 18.513], [3.592, 6.151, 16.482], [7.842, 7.934, 14.179], [3.086, 9.776, 14.97], [9.237, 8.206, 14.808], [10.168, 9.105, 14.053], [6.571, 8.474, 15.597], [0.697, 6.225, 15.627], [6.481, 1.231, 18.91], [8.885, 9.716, 11.608], [1.432, 3.197, 20.87], [8.98, 3.391, 16.738], [0.876, 4.886, 15.088], [9.769, 6.794, 15.106], [8.515, 4.717, 16.119], [3.454, 4.566, 14.561], [1.05, 7.154, 18.941], [8.878, 9.034, 16.086], [5.267, 6.893, 20.609], [3.009, 3.71, 16.821], [5.249, 10.53, 18.222], [0.587, 6.306, 17.179], [10.345, 1.127, 13.38]]}, "run_times": ["melt and quench of 2 cells with the learned potential PET-MAD, 64 runs (172 atoms): 2,159 to 6,848 s each on 4 vCPUs (AMD EPYC, Intel Xeon).", "r²SCAN relaxation, 127 runs (172 atoms): 137 to 785 s each on 16 vCPUs (AMD EPYC, Intel Xeon).", "HSE06 single point, 4 runs (172 atoms): 536 to 922 s each on 16 vCPUs (AMD EPYC, Intel Xeon)."]}